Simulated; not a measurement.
{"formula": "Sc4Mg5Ag", "space_group": "P4/mmm", "property": "magnetic moments under pressure", "method": {"name": "r²SCAN, from cells of slightly less and more volume with the shape and atoms relaxed, at 0 K", "program": "dft", "known_error": "In our tests of r²SCAN on three strongly magnetic metals, the net moment's fall with pressure was within 12% of the measured one in two of them, but three times too small in YFe₂, and in 29 crystals whose d ln m/d ln V was 1 or more, another meta-GGA found no magnetic order in half, and typically differed by a factor of two in the rest."}, "caution": "The crystal's structure or ground state is in some doubt; see the notes after the results.", "values": {"log_moment_slope_with_log_volume": 1.38, "hydrostatic_bulk_modulus_GPa": 53.3}, "structure": {"cell": {"a": 3.491, "c": 18.216}, "sites": [["Sc", "2g", 0, 0, 0.1047], ["Sc", "2g", 0, 0, 0.3074], ["Mg", "1c", 0.5, 0.5, 0], ["Mg", "2h", 0.5, 0.5, 0.2066], ["Mg", "2h", 0.5, 0.5, 0.4162], ["Ag", "1b", 0, 0, 0.5]], "relaxed_in": "r²SCAN", "starting_structure": "a calculated one from the Alexandria database"}, "ground_state": {"method": "r²SCAN", "program": "dft", "energy_above_hull_meV_per_atom": 21, "magnetic_order": "antiferromagnetic", "kind_of_order_is_decided_in_this_method": false}, "notes_on_the_results": {"notes": ["With 2% less and more volume (steps of 0.02 in ln V), and the shape and atoms relaxed, in the same magnetic order, the pressure changes by +1.11 and −1.02 GPa, which is a bulk modulus of 53.3 GPa. Each 1% of volume changes a by 0.29% and c by 0.42%.", "The integral of the spin density's size, which is 0.18 μB per atom, changes by −2.65% when squeezed and by +2.87% when stretched, so d ln m/d ln V is 1.38.", "The remaining notes are on the crystal's structure and ground state.", "The magnetic order is undecided, since the lowest states are too close to rank with confidence. DFT often gives a metal weak moments that the real one lacks, so this one's may not be real."]}, "run_times": {"this_property": ["r²SCAN relaxation in a fixed cell, 5 runs (20 atoms, 196 k-points, spin-polarised): from 38 s (1 step) to 99 s (3 steps) on 16 vCPUs (AMD EPYC), summing to 5.9 min."]}}